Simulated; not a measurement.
{"formula": "NiBSe3", "space_group": "C2/m", "property": "relaxed structure and formation energy", "method": {"name": "r²SCAN+rVV10", "program": "dft", "known_error": "On layered crystals in our tests, it missed measured formation enthalpies by 0.08 eV per atom and volumes by 1.9% on average. Its competing phases and elements may have used one too. Put on one zero, their energies agreed within 0.13 meV per atom in nine of ten, but about one magnetic run in fifty ended in another state."}, "notes": ["A learned potential took the relaxation's first steps, and DFT finished it. No distortion of lower symmetry was looked for, except any that an order of spins or orbitals brings, so the crystal may be unstable against one.", "The hull is built from a list of measured and predicted phases of these elements, in the same method. Most of those were relaxed by a learned potential and then loosely by DFT, which in a few left the potential's cell as it was.", "In our tests the cohesive energies of 22 transition metals missed by 0.4 eV per atom on average, and a compound carries its elements' errors in proportion.", "A label such as Se1 counts that element's sites, in the structure's order.", "Our list of phases has no other structure of this formula, so none was compared."], "caution": "Some of these results are doubtful; see the notes after them.", "values": {"formation_energy_eV_per_atom": -0.276, "energy_above_hull_meV_per_atom": 27, "cohesive_energy_eV_per_atom": 4.14, "band_gap_eV": 0.11, "gap_is_direct": false, "least_direct_gap_eV": 0.24, "density_g_per_cm3": 5.65, "volume_Å3_per_atom": 18.01, "magnetic_order": "none", "dimensions_of_bonding": 2, "is_polar": false, "nearest_neighbours_Å": {"B–B": 1.69, "B–Se": 2.06, "Ni–Se": 2.39}, "neighbours": {"Ni": "6 Se (4 at 2.39 and 2 at 2.40 Å) [NiSe₆ octahedron]", "B": "1 B at 1.69 Å and 3 Se at 2.06 Å", "Se1": "1 B at 2.06 Å and 2 Ni at 2.40 Å", "Se2": "1 B at 2.06 Å and 2 Ni at 2.39 Å"}, "shortest_distances_of_other_pairs_Å": {"Ni–Ni": 3.34}, "lowest_mixture_of_other_formulas": [{"formula": "NiSe2", "space_group": "Pa-3", "share_of_atoms": 0.6, "formation_energy_eV_per_atom": -0.346, "structure_is_from": "the Materials Project"}, {"formula": "BSe", "space_group": "C2/m", "share_of_atoms": 0.4, "formation_energy_eV_per_atom": -0.238, "structure_is_from": "our own calculations"}], "energy_above_that_mixture_meV_per_atom": 27}, "structure": {"cell": {"a": 5.802, "b": 10.04, "c": 6.479, "beta": 107.37}, "sites": [["Ni", "4g", 0, 0.1666, 0], ["B", "4i", 0.4543, 0, 0.8637], ["Se", "4i", 0.2383, 0, 0.2329], ["Se", "8j", 0.2473, 0.3298, 0.2311]], "relaxed_in": "r²SCAN+rVV10", "before_relaxation": {"source": "a calculated one, made by putting other elements into a structure from the Materials Project or the Crystallography Open Database and relaxing it with the learned potential PET-OMat", "space_group": "C2/m", "cell": {"a": 5.831, "b": 10.101, "c": 7.031, "beta": 105.98}, "sites": [["Ni", "4g", 0, 0.1668, 0], ["B", "4i", 0.4587, 0, 0.8755], ["Se", "4i", 0.233, 0, 0.2151], ["Se", "8j", 0.2406, 0.3309, 0.2154]]}}, "notes_on_the_results": {"notes": ["With a gap as narrow as this crystal's, r²SCAN+rVV10 can put the wrong valley lowest, as it does in Ge.", "Through its 6 Se, Ni shares edges with 3 Ni, and corners with 6 B. Through its 3 Se, B shares corners with 6 Ni.", "The strongest bonds, judged by their lengths, form layers, and the shortest contact between those is Se–Se at 3.83 Å.", "The formation energy is relative to ferromagnetic fcc Ni, α-rhombohedral B and trigonal Se.", "No lower state came from starting with parallel spins.", "The band gap is indirect, from Γ to a point near k = (0.24, 0.65, 0.28). The least direct gap lies at Γ. Here k is in the reciprocal axes of the conventional cell.", "In r²SCAN+rVV10, a gap as narrow as this crystal's is often half the real one, or less."]}, "run_times": {"relaxation_and_ground_state": ["r²SCAN+rVV10 single point, 4 runs (10 atoms): from 9 s (100 k-points, light settings) to 23 s (100 k-points, spin-polarised, light settings) on 4 vCPUs (AMD EPYC), summing to 67 s.", "r²SCAN+rVV10 single point (10 atoms, 240 k-points): 10 s on 16 vCPUs (AMD EPYC).", "r²SCAN+rVV10 relaxation, 3 runs (10 atoms): from 9 s (100 k-points, 2 steps) to 14 s (100 k-points, 7 steps) on 16 vCPUs (AMD EPYC), summing to 35 s.", "r²SCAN+rVV10 single point with band energies, 2 runs (10 atoms, 135 k-points): 9 s (bands at 42 k-points) and 14 s (bands at 216 k-points) on 16 vCPUs (AMD EPYC).", "Together these used 23 vCPU-minutes."]}}